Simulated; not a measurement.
{"formula": "Cs2KTaPo4", "space_group": "I-42m", "property": "refractive index and optical absorption", "method": {"name": "r²SCAN with spin–orbit coupling, by independent particles, with the shift that would give HSE06's gap without the coupling, and without excitons, local fields or phonons", "program": "dft", "known_error": "In our tests it missed 15 measured gaps of compounds of Tl, Pb or Bi by 0.4 eV on average, mostly too low, and eight refractive indices were 4% too high."}, "notes": ["Each transition is smeared by 0.1 eV, which limits how well an onset is placed.", "The remaining notes are on the crystal's structure and ground state.", "One compound that might be among its lowest competing phases, Ta₂₁Po₁₃ (structure by analogy, space group P6mm, with 136 atoms in its primitive cell), went uncalculated, so the energy above the hull may be too low.", "Nearly all the compounds of Po from which the hull is built are copies of like elements' compounds, so a missing competing phase is likelier than usual.", "Without spin–orbit coupling, the gap in r²SCAN+rVV10 of a compound of Pb, Bi or Po can be far wider than the real one, as it is in PbTe and Bi₂Te₃.", "With spin–orbit coupling a gap in r²SCAN+rVV10 is usually too narrow, so it needn't be nearer the real one than the gap without."], "structure": {"cell": {"a": 9.271, "c": 8.53}, "sites": [["Cs", "4c", 0, 0.5, 0], ["K", "2a", 0, 0, 0], ["Ta", "2b", 0, 0, 0.5], ["Po", "8i", 0.1688, 0.1688, 0.3166]], "relaxed_in": "r²SCAN+rVV10", "starting_structure": "a guess, made by putting other elements into another crystal's structure, with its cell estimated from like compounds, by learned potentials and a fit to DFT's volumes"}, "values": {"refractive_index_at_long_wavelengths": 2.47, "electronic_permittivity": 6.12, "refractive_index_at_589_nm": 2.89, "refractive_index_at_589_nm_by_polarisation": {"across c": 2.86, "along c": 2.94}, "birefringence_at_long_wavelengths": 0.03, "birefringence_at_589_nm": 0.081, "abbe_number": null, "onset_of_direct_absorption_at_1_per_μm_eV": 1.37, "onset_above_band_gap_eV": 0.04, "onset_of_direct_absorption_at_10_per_μm_eV": 2.04, "direct_absorption_at_589_nm_per_μm": 12, "efficiency_of_an_ideal_solar_cell_0.5_μm_thick_by_direct_absorption_percent": 32.0}, "ground_state": {"method": "r²SCAN+rVV10", "program": "dft", "energy_above_hull_meV_per_atom": 20, "magnetic_order": "none"}, "notes_on_the_results": {"notes": ["Every transition is moved up by 0.36 eV, which without the coupling would make the least direct gap 1.76 eV, as in HSE06. The coupling narrows r²SCAN's least direct gap by 0.43 eV, to 0.97 eV, which the shift makes 1.33 eV. It narrows r²SCAN's band gap by 0.43 eV, and the same change turns the 1.76 eV in HSE06 into 1.33 eV.", "Some polarisation reaches 1 per μm at 1.34 eV, and at 1.47 eV all of them do, a spread of 0.12 eV. By axis, it is first reached at 1.34 eV across c and 1.47 eV along c.", "Up to 8 eV, the mean ε₂, smoothed by 0.1 eV, has peaks of 4.2 at 2.4 eV, 6.7 at 3.1 eV, 5.7 at 3.9 eV and 6.9 at 6.2 eV.", "Light of 589 nm lies above the direct gap, so the index there is the real part of a complex one, which we haven't tested and which can change fast with the wavelength. The mean index doesn't rise from 656 nm to 486, where it is 2.85 and 2.53, so it has no Abbe number.", "Sunlight (AM1.5G) offers 35.2 mA/cm² above the band gap of 1.33 eV, of which a film 500 nm thick on a mirror, with no reflection at its front, absorbs 33.7. With only the radiative loss of a perfect absorber with that gap, a film's efficiency would be 32.0%.", "Without the coupling, by the same functional and shift, absorption would reach 1 per μm at 1.78 eV, which is 0.02 eV above its band gap of 1.76 eV; the spread between polarisations would be 0.20 eV; at 589 nm the absorption would be 6.8 per μm and the index 2.95; a film's efficiency would be 26.8%."]}, "run_times": {"this_property": ["r²SCAN single point, 2 runs (8 atoms): 10 s (3×3×3 k-mesh) and 19 s (5×5×5 k-mesh) on 4 vCPUs (Intel Xeon).", "r²SCAN single point with band energies, 2 runs (8 atoms, 3×3×3 k-mesh): 24 s (bands at 3 k-points) and 36 s (bands at 37 k-points) on 4 vCPUs (Intel Xeon).", "HSE06 single point with band energies (8 atoms, 45 k-points, bands at 3 k-points): 52 s on 16 vCPUs (Intel Xeon).", "r²SCAN+SOC single point with band energies (8 atoms, 3×3×3 k-mesh, with a search for the band edges over many further k-points): 97 s on 16 vCPUs (Intel Xeon).", "r²SCAN+SOC single point with independent-particle optics (8 atoms, 5×5×5 k-mesh, 15×15×15 k-mesh for the optics, 132 empty bands): 33 min on 32 vCPUs (Intel Xeon).", "r²SCAN single point with independent-particle optics (8 atoms, 5×5×5 k-mesh, 15×15×15 k-mesh for the optics, 66 empty bands): 5.7 min on 16 vCPUs (Intel Xeon).", "r²SCAN single point with independent-particle optics (8 atoms, 45 k-points, 66 empty bands, k·p interpolation between the k-points): 4.0 min on 4 vCPUs (Intel Xeon).", "Together these used 20 vCPU-hours."]}}